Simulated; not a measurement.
{"formula": "HfZr3N4", "space_group": "Pm-3m", "property": "relaxed structure and formation energy", "method": {"name": "r²SCAN", "program": "dft", "known_error": "On compounds other than oxides and halides in our tests, it missed measured formation enthalpies by 0.06 eV per atom and volumes by 1.6% on average. Its competing phases and elements may have used any of our builds. Put on one zero, their energies agreed within 0.13 meV per atom in nine of ten, but about one magnetic run in fifty ended in another state."}, "notes": ["A learned potential took the relaxation's first steps, and DFT finished it. No distortion of lower symmetry was looked for, except any that an order of spins or orbitals brings, so the crystal may be unstable against one.", "The values with spin–orbit coupling rest on a further run, with no atom moved. All the others leave it out.", "The hull is built from a list of measured and predicted phases of these elements, in the same method. Most of those were relaxed by a learned potential and then loosely by DFT, which in a few left the potential's cell as it was.", "In our tests the cohesive energies of 22 transition metals missed by 0.4 eV per atom on average, and a compound carries its elements' errors in proportion.", "The states at the Fermi level are averaged over about 0.1 eV.", "A label such as N1 counts that element's sites, in the structure's order.", "The formation energy is relative to hcp Hf, ω-Zr (lower in r²SCAN than its usual form) and N₂ molecules."], "caution": "Some of these results are doubtful; see the notes after them.", "values": {"formation_energy_eV_per_atom": -1.921, "energy_above_hull_meV_per_atom": 40, "cohesive_energy_eV_per_atom": 7.24, "band_gap_eV": 0.0, "states_at_fermi_level_per_eV_per_atom": 0.32, "unenhanced_sommerfeld_coefficient_mJ_per_K2_per_mol_of_atoms": 0.76, "density_g_per_cm3": 8.84, "volume_Å3_per_atom": 11.94, "magnetic_order": "none", "formation_energy_with_spin_orbit_eV_per_atom": -1.919, "band_gap_with_spin_orbit_eV": 0.0, "states_at_fermi_level_with_spin_orbit_per_eV_per_atom": 0.32, "dimensions_of_bonding": 3, "is_polar": false, "nearest_neighbours_Å": {"Hf–N": 2.29, "Zr–N": 2.29}, "neighbours": {"Hf": "6 N at 2.29 Å and 12 Zr at 3.23 Å [HfN₆ octahedron]", "Zr": "6 N at 2.29 Å, 4 Hf at 3.23 Å and 8 Zr at 3.23 Å [ZrN₆ octahedron]", "N1": "6 Zr at 2.29 Å", "N2": "2 Hf at 2.29 Å and 4 Zr at 2.29 Å"}, "lowest_mixture_of_other_formulas": [{"formula": "ZrN", "space_group": "P6_3/mmc", "share_of_atoms": 0.5, "formation_energy_eV_per_atom": -1.953, "structure_is_from": "our own calculations"}, {"formula": "HfZrN2", "space_group": "P6_3/mmc", "share_of_atoms": 0.5, "formation_energy_eV_per_atom": -1.97, "structure_is_from": "Alexandria"}], "energy_above_that_mixture_meV_per_atom": 40}, "structure": {"cell": {"a": 4.571}, "sites": [["Hf", "1a", 0, 0, 0], ["Zr", "3c", 0, 0.5, 0.5], ["N", "1b", 0.5, 0.5, 0.5], ["N", "3d", 0.5, 0, 0]], "relaxed_in": "r²SCAN", "before_relaxation": {"source": "a calculated one from the Alexandria database", "space_group": "Pm-3m", "cell": {"a": 4.598}, "sites": [["Hf", "1a", 0, 0, 0], ["Zr", "3c", 0, 0.5, 0.5], ["N", "1b", 0.5, 0.5, 0.5], ["N", "3d", 0.5, 0, 0]]}}, "notes_on_the_results": {"notes": ["Through its 6 N, Hf shares edges with 12 Zr, and corners with 6 Hf (Hf–N–Hf 180°). Through its 6 N, Zr shares edges with 4 Hf and 8 Zr, and corners with 6 Zr (Zr–N–Zr 180°).", "Another structure of this formula, one from Alexandria in space group R-3m, lies 7 meV per atom below the crystal. That structure has a formation energy of −1.928 eV per atom and 11.9 Å³ per atom, and is listed with 8 atoms in its primitive cell. On its own mesh of k-points, that structure's gap is zero in r²SCAN.", "The ZrN in the mixture lies 16 meV per atom below a measured form, which is in space group Fm-3m (COD 1538058).", "No lower state came from starting with parallel spins."]}, "run_times": {"relaxation_and_ground_state": ["The learned potential PET-MAD, first guess at the structure, which DFT may not use (8 atoms): 16 s on 4 vCPUs (AMD EPYC).", "r²SCAN single point, 5 runs (8 atoms): from 7 s (5×5×5 k-mesh, spin-polarised) to 11 s (500 k-points, spin-polarised, light settings) on 4 vCPUs (AMD EPYC), summing to 47 s.", "r²SCAN relaxation (8 atoms, 500 k-points, 4 steps): 11 s on 4 vCPUs (AMD EPYC).", "r²SCAN single point with band energies (8 atoms, 500 k-points, bands at 91 k-points): 12 s on 4 vCPUs (AMD EPYC).", "r²SCAN single point with density of states (8 atoms, 256 k-points, 2,048-point k-mesh for the density of states): 11 s on 4 vCPUs (AMD EPYC).", "r²SCAN+SOC single point with density of states (8 atoms, 256 k-points, 2,048-point k-mesh for the density of states): 8 s on 16 vCPUs (AMD EPYC).", "Together these used 8.6 vCPU-minutes."]}}